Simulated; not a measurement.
{"material": "NiAl on N-terminated diamond(001)", "family": "contacts to diamond", "design": {"semiconductor": "diamond", "face": "(001)", "contact": "NiAl", "termination": "N"}, "name": "NiAl on N-terminated diamond(001)", "semiconductor": "diamond", "semiconductor_face": "(001)", "contact": "NiAl", "contact_structure": "CsCl type", "contact_space_group": "Pm-3m", "spin": "none, so any magnetic order is left out", "terminating_element": "N", "segregated_element": null, "method": "Periodic cells of alternating semiconductor and contact, each with two interfaces and its own orientation of the contact, which takes the strain. The learned potential PET-MAD chose each cell's endings and arrangement. Our DFT code then relaxed all but the semiconductor's middle in r²SCAN (PAW, 480 eV). A barrier joins r²SCAN's Fermi level to the bulk's HSE06 band edges through the electrostatic potential in that middle, with spin–orbit coupling in the valence edge. It and the interface energy are means of the cell's two interfaces. The interface energy is against the bulk semiconductor and the strained contact, whose strain energy is the learned potential's, at the chemical potentials given, which are in the middle of any range that is left free, and against the pure element for any added atoms. That with no reservoir has each cell at the potentials that favour it least, of those that the two crystals allow. A relaxation has settled once its forces are under 0.12 eV/Å and the next step promises under 0.03 eV, or once they are under 0.35 eV/Å and two steps have gained under 0.03 eV.", "check_against_measurements": {"summary": "This method failed its comparison with measurements on such contacts. Against published hole barriers of 38 contacts on bare or terminated diamond, it was 0.62 eV off (root mean square), and 0.31 eV too high on average. The difference between two contacts or terminations was 0.66 eV off, which ties with the 0.67 eV of predicting none. Compounds and interface energies are unchecked. That comparison came before terminated faces were made to keep their order, and a rerun of most of those cases was no better. The calculated gap is 5.30 eV, against a measured 5.47 (as quoted by Baumann and Nemanich, Journal of Applied Physics 83, 2072, 1998). So these values are this method's, and aren't known to be a real contact's.", "properties": {}}, "notes": ["with one cell, the barrier is that of the arrangement found, and another search could give a different one", "every interface is clean and at 0 K; the search lets the outer 3 to 4 Å of each crystal mix, which for a reactive metal can take up most or all of the contact, as that may be only 11 Å thick", "the search is short and can miss the lowest arrangement, and the barriers have no image lowering or band bending", "the k-mesh is shifted to leave out the zone's centre, so states at a band's very edge aren't sampled; a negative barrier means that the Fermi level lies in the band, and its size is rough", "VASP supplied the band edges' small steps from the k-mesh to the true extrema, and the spin–orbit shift", "each face has one terminating atom for each of its outer atoms, and the search favoured arrangements that keep that layer on it under the contact"], "electron_barrier_eV": 3.31, "hole_barrier_eV": 1.99, "hse06_band_gap_eV": 5.3, "interface_energy_J_per_m2": 2.74, "interface_energy_with_no_reservoir_J_per_m2": 3.42, "values_are": "means over the cells", "cells_without_a_result": 0, "barrier_standard_error_eV": 0.17, "barrier_standard_error_is": "from the 0.17 eV by which such a contact's cells usually scatter", "chemical_potentials_against_the_elements_eV": {"C": 0.0, "Ni": -0.68, "Al": -0.68}, "cells": [{"contact_face": "(100)", "contact_strains_percent": [-1.7, -1.7], "area_angstrom2": 31.7, "formula": "C90Al20N10Ni16", "electron_barrier_eV": 3.31, "hole_barrier_eV": 1.99, "interface_energy_J_per_m2": 2.74, "k_mesh": [6, 6, 1], "largest_force_eV_per_angstrom": 0.338, "relaxation_settled": true, "thickest_mixed_layer_angstrom": 0.0, "contact_atoms": 36, "contact_atoms_over_3.6_angstrom_from_the_semiconductors": 28, "structure_from_the_learned_potential": {"lattice_angstrom": [[2.518, 5.035, 0.0], [-5.035, 2.518, 0.0], [0.006, -0.009, 31.919]], "species": ["Al", "Al", "Al", "Al", "Ni", "Ni", "Ni", "Ni", "Al", "Al", "Al", "Al", "N", "N", "N", "N", "N", "C", "C", "C", "C", "C", "C", "C", "C", "C", "C", "C", "C", "C", "C", "C", "C", "C", "C", "C", "C", "C", "C", "C", "C", "C", "C", "C", "C", "C", "C", "C", "C", "C", "C", "C", "C", "C", "C", "C", "C", "C", "C", "C", "C", "C", "C", "C", "C", "C", "C", "C", "C", "C", "C", "C", "C", "C", "C", "C", "C", "C", "C", "C", "C", "C", "C", "C", "C", "C", "C", "C", "C", "C", "C", "C", "C", "C", "C", "C", "C", "C", "C", "C", "C", "C", "C", "C", "C", "C", "C", "N", "N", "N", "N", "N", "Al", "Al", "Al", "Al", "Ni", "Ni", "Ni", "Ni", "Al", "Al", "Al", "Al", "Ni", "Ni", "Ni", "Ni", "Al", "Al", "Al", "Al", "Ni", "Ni", "Ni", "Ni"], "cartesian_positions_angstrom": [[0.003, 4.417, -13.503], [-2.525, 5.656, -13.502], [-1.264, 1.89, -13.496], [-3.776, 3.148, -13.495], [-1.868, 3.801, -12.027], [-0.654, 6.27, -12.029], [0.605, 2.558, -12.016], [1.906, 4.996, -12.016], [-1.332, 1.701, -10.65], [-3.712, 3.337, -10.65], [-2.423, 5.941, -10.368], [-0.1, 4.131, -10.364], [1.261, 3.779, -8.928], [-1.248, 1.322, -8.834], [-3.789, 3.724, -8.836], [-1.27, 6.261, -8.828], [-1.263, 3.811, -8.834], [1.273, 5.068, -8.047], [1.24, 2.494, -8.044], [-3.78, 2.493, -8.013], [-1.264, 2.552, -8.007], [-1.263, 5.033, -7.994], [2.512, 5.034, -7.119], [-2.535, 5.034, -7.115], [0.011, 5.042, -7.12], [0.0, 2.52, -7.113], [-2.524, 2.525, -7.107], [0.002, 1.257, -6.228], [-2.525, 6.293, -6.23], [0.007, 3.784, -6.233], [-2.523, 3.779, -6.224], [-2.51, 1.262, -6.23], [-1.257, 3.78, -5.339], [-1.256, 6.296, -5.343], [-1.257, 1.257, -5.338], [1.256, 3.778, -5.341], [-3.776, 3.779, -5.337], [1.26, 5.034, -4.447], [-3.777, 2.518, -4.45], [-1.258, 5.04, -4.45], [-1.257, 2.517, -4.451], [1.257, 2.522, -4.449], [0.0, 5.036, -3.561], [-2.518, 2.518, -3.561], [-2.518, 5.036, -3.561], [0.0, 0.0, -3.561], [0.0, 2.518, -3.561], [0.0, 6.294, -2.67], [-2.518, 3.777, -2.67], [-2.518, 6.294, -2.67], [0.0, 1.259, -2.67], [0.0, 3.777, -2.67], [1.259, 3.777, -1.78], [-1.259, 1.259, -1.78], [-1.259, 3.777, -1.78], [-1.259, 6.294, -1.78], [-3.777, 3.777, -1.78], [1.259, 5.036, -0.89], [-1.259, 2.518, -0.89], [-1.259, 5.036, -0.89], [-3.777, 2.518, -0.89], [1.259, 2.518, -0.89], [-2.518, 5.036, 0.0], [0.0, 0.0, 0.0], [0.0, 2.518, 0.0], [0.0, 5.036, 0.0], [-2.518, 2.518, 0.0], [-2.518, 6.294, 0.89], [0.0, 1.259, 0.89], [0.0, 3.777, 0.89], [-2.518, 1.259, 0.89], [-2.518, 3.777, 0.89], [-1.259, 3.777, 1.78], [-1.259, 6.294, 1.78], [-3.777, 3.777, 1.78], [1.259, 3.777, 1.78], [-1.259, 1.259, 1.78], [-1.259, 5.036, 2.67], [-3.777, 2.518, 2.67], [1.259, 2.518, 2.67], [1.259, 5.036, 2.67], [-1.259, 2.518, 2.67], [0.0, 2.518, 3.561], [0.0, 5.036, 3.561], [-2.518, 2.518, 3.561], [-2.518, 5.036, 3.561], [0.0, 0.0, 3.561], [0.004, 3.776, 4.45], [-2.52, 6.295, 4.449], [0.01, 1.259, 4.447], [-2.519, 3.776, 4.451], [0.004, 6.294, 4.453], [-1.252, 3.776, 5.337], [-1.242, 1.26, 5.335], [-3.782, 3.774, 5.349], [1.261, 3.784, 5.344], [-1.266, 6.288, 5.333], [-3.779, 5.04, 6.228], [-1.262, 5.034, 6.217], [-1.241, 2.516, 6.219], [-3.779, 2.507, 6.222], [1.264, 5.046, 6.231], [-2.508, 2.523, 7.101], [-0.003, 5.063, 7.121], [-2.516, 5.005, 7.12], [0.014, 2.544, 7.152], [-2.524, 7.522, 7.15], [-2.509, 3.744, 7.942], [-2.511, 1.296, 7.933], [-2.522, 6.236, 7.94], [0.0, 3.83, 7.943], [-0.005, 1.254, 8.031], [-1.358, 1.609, 9.471], [-3.681, 3.422, 9.468], [-2.446, 5.851, 9.758], [-0.067, 4.212, 9.76], [1.869, 5.071, 11.124], [0.652, 2.473, 11.124], [-1.91, 3.749, 11.137], [-0.605, 6.311, 11.139], [-2.513, 5.658, 12.602], [0.0, 4.4, 12.603], [-3.779, 3.131, 12.61], [-1.251, 1.893, 12.611], [-1.884, 3.773, 14.053], [0.636, 2.514, 14.046], [-0.628, 6.286, 14.053], [1.888, 5.026, 14.045], [-2.516, 5.659, 15.514], [0.004, 4.398, 15.514], [-3.775, 3.141, 15.512], [-1.255, 1.88, 15.512], [-1.887, 3.767, 16.972], [0.629, 2.508, 16.98], [-0.626, 6.289, 16.973], [1.895, 5.03, 16.981]]}, "structure_relaxed_in_r2scan": {"lattice_angstrom": [[2.518, 5.035, 0.0], [-5.035, 2.518, 0.0], [0.001, 0.005, 31.999]], "species": ["Al", "Al", "Al", "Al", "Ni", "Ni", "Ni", "Ni", "Al", "Al", "Al", "Al", "N", "N", "N", "N", "N", "C", "C", "C", "C", "C", "C", "C", "C", "C", "C", "C", "C", "C", "C", "C", "C", "C", "C", "C", "C", "C", "C", "C", "C", "C", "C", "C", "C", "C", "C", "C", "C", "C", "C", "C", "C", "C", "C", "C", "C", "C", "C", "C", "C", "C", "C", "C", "C", "C", "C", "C", "C", "C", "C", "C", "C", "C", "C", "C", "C", "C", "C", "C", "C", "C", "C", "C", "C", "C", "C", "C", "C", "C", "C", "C", "C", "C", "C", "C", "C", "C", "C", "C", "C", "C", "C", "C", "C", "C", "C", "N", "N", "N", "N", "N", "Al", "Al", "Al", "Al", "Ni", "Ni", "Ni", "Ni", "Al", "Al", "Al", "Al", "Ni", "Ni", "Ni", "Ni", "Al", "Al", "Al", "Al", "Ni", "Ni", "Ni", "Ni"], "cartesian_positions_angstrom": [[0.001, 4.415, -13.558], [-2.522, 5.647, -13.558], [-1.272, 1.885, -13.523], [-3.766, 3.141, -13.523], [-1.85, 3.822, -12.023], [-0.671, 6.24, -12.023], [0.604, 2.572, -12.049], [1.912, 4.972, -12.049], [-1.316, 1.671, -10.674], [-3.722, 3.355, -10.673], [-2.422, 5.971, -10.335], [-0.098, 4.091, -10.336], [1.255, 3.772, -8.914], [-1.253, 1.303, -8.836], [-3.785, 3.718, -8.834], [-1.258, 6.254, -8.81], [-1.257, 3.805, -8.81], [1.274, 5.06, -8.049], [1.242, 2.482, -8.052], [-3.767, 2.487, -8.019], [-1.264, 2.535, -8.023], [-1.258, 5.03, -7.99], [2.518, 5.036, -7.124], [-2.534, 5.033, -7.117], [0.015, 5.038, -7.113], [0.002, 2.519, -7.124], [-2.514, 2.52, -7.107], [0.006, 1.26, -6.233], [-2.522, 6.295, -6.237], [0.011, 3.775, -6.234], [-2.523, 3.78, -6.229], [-2.506, 1.26, -6.23], [-1.257, 3.778, -5.337], [-1.255, 6.294, -5.338], [-1.252, 1.258, -5.334], [1.264, 3.781, -5.338], [-3.774, 3.782, -5.329], [1.26, 5.034, -4.446], [-3.778, 2.518, -4.45], [-1.259, 5.036, -4.45], [-1.257, 2.518, -4.449], [1.258, 2.527, -4.446], [0.0, 5.036, -3.561], [-2.518, 2.518, -3.561], [-2.518, 5.036, -3.561], [0.0, 0.0, -3.561], [0.0, 2.518, -3.561], [0.0, 6.294, -2.67], [-2.518, 3.777, -2.67], [-2.518, 6.294, -2.67], [0.0, 1.259, -2.67], [0.0, 3.777, -2.67], [1.259, 3.777, -1.78], [-1.259, 1.259, -1.78], [-1.259, 3.777, -1.78], [-1.259, 6.294, -1.78], [-3.777, 3.777, -1.78], [1.259, 5.036, -0.89], [-1.259, 2.518, -0.89], [-1.259, 5.036, -0.89], [-3.777, 2.518, -0.89], [1.259, 2.518, -0.89], [-2.518, 5.036, 0.0], [0.0, 0.0, 0.0], [0.0, 2.518, 0.0], [0.0, 5.036, 0.0], [-2.518, 2.518, 0.0], [-2.518, 6.294, 0.89], [0.0, 1.259, 0.89], [0.0, 3.777, 0.89], [-2.518, 1.259, 0.89], [-2.518, 3.777, 0.89], [-1.259, 3.777, 1.78], [-1.259, 6.294, 1.78], [-3.777, 3.777, 1.78], [1.259, 3.777, 1.78], [-1.259, 1.259, 1.78], [-1.259, 5.036, 2.67], [-3.777, 2.518, 2.67], [1.259, 2.518, 2.67], [1.259, 5.036, 2.67], [-1.259, 2.518, 2.67], [0.0, 2.518, 3.561], [0.0, 5.036, 3.561], [-2.518, 2.518, 3.561], [-2.518, 5.036, 3.561], [0.0, 0.0, 3.561], [0.001, 3.778, 4.446], [-2.525, 6.294, 4.444], [0.006, 1.259, 4.444], [-2.517, 3.775, 4.448], [0.002, 6.295, 4.449], [-1.252, 3.782, 5.34], [-1.246, 1.26, 5.342], [-3.782, 3.773, 5.348], [1.256, 3.776, 5.348], [-1.269, 6.29, 5.336], [-3.787, 5.032, 6.233], [-1.256, 5.037, 6.222], [-1.246, 2.524, 6.22], [-3.79, 2.508, 6.224], [1.267, 5.039, 6.231], [-2.516, 2.521, 7.101], [0.001, 5.061, 7.127], [-2.516, 5.013, 7.122], [0.008, 2.552, 7.161], [-2.53, 7.522, 7.162], [-2.525, 3.748, 7.92], [-2.51, 1.294, 7.92], [-2.528, 6.24, 7.946], [0.009, 3.832, 7.948], [0.001, 1.261, 8.025], [-1.354, 1.58, 9.449], [-3.681, 3.458, 9.449], [-2.462, 5.878, 9.786], [-0.055, 4.195, 9.786], [1.864, 5.095, 11.162], [0.654, 2.46, 11.162], [-1.928, 3.727, 11.136], [-0.59, 6.344, 11.136], [-2.506, 5.664, 12.635], [-0.012, 4.408, 12.635], [-3.779, 3.134, 12.669], [-1.256, 1.902, 12.669], [-1.886, 3.784, 14.06], [0.637, 2.526, 14.044], [-0.632, 6.287, 14.061], [1.881, 5.027, 14.044], [-2.524, 5.667, 15.556], [0.006, 4.404, 15.556], [-3.783, 3.149, 15.555], [-1.252, 1.887, 15.555], [-1.891, 3.769, 17.05], [0.622, 2.509, 17.066], [-0.627, 6.302, 17.05], [1.896, 5.044, 17.066]]}}], "notes_on_the_results": {"notes": ["the search could add or remove atoms at the chemical potentials given, as if from a reservoir, and the interface energy includes what that gained; had the two crystals been their only source, with pure elements left over, the same cells would give 3.42 J/m², or less if those elements reacted in turn"]}, "run_times": ["structure search with the learned potential PET-MAD (136 atoms): 1,679 s on 16 vCPUs (AMD EPYC).", "r²SCAN relaxation in our DFT code (136 atoms): 142 s on 16 vCPUs (AMD EPYC).", "r²SCAN single point in our DFT code (136 atoms): 362 s on 16 vCPUs (AMD EPYC)."]}